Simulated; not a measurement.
{"formula": "InI", "space_group": "Cmcm", "property": "the band gap in the modified Becke–Johnson potential, a semilocal stand-in for a hybrid", "method": {"name": "the mBJ potential, starting from the crystal as relaxed in r²SCAN+rVV10", "program": "VASP 6.6.1", "run_in": "mBJ", "in_general": "Tran and Blaha's potential (2009) is made for gaps. It is self-consistent on the ground state's structure and magnetic order, without spin–orbit coupling. In our tests against measured gaps, it erred by 0.2 eV without bias for 29 common s–p semiconductors, where r²SCAN was 0.55 too low. mBJ averaged 0.7 too low for wide-gap insulators, 0.4 for empty d shells and 1.3 for copper(I). Open d shells can be far off. VASP gives the potential and its levels, and our own scripts find the band edges.", "caveats": ["The authors of mBJ fitted its two parameters to the measured band gaps of 23 solids, and this crystal may have been among them."]}, "values": {"band_gap_in_mBJ_in_eV": 1.28, "excess_of_the_least_direct_gap_over_the_band_gap_in_mBJ_in_eV": 0.22}, "structure": {"cell": {"a": 4.831, "b": 12.653, "c": 4.711}, "sites": [["In", "4c", 0, 0.0995, 0.25], ["I", "4c", 0, 0.353, 0.25]], "relaxed_in": "r²SCAN+rVV10", "starting_structure": "a measured one from the Crystallography Open Database"}, "notes_on_the_results": {"notes": ["Band gap in mBJ, by VASP, on the structure that r²SCAN+rVV10 gave: 1.28 eV, indirect, from a point near k = (0.42, 1, 0) to a point near k = (0, 1, 0.32). The least direct gap is 1.50 eV, at a point near k = (0, 1, 0.31). Here k is in the reciprocal axes of the conventional cell.", "The potential's strength c, which follows from the cell's mean of |∇ρ|/ρ, is 1.21. Becke and Johnson's own potential has c = 1.", "Band gap in r²SCAN+rVV10 itself, by our DFT code in the ground state: 1.23 eV, indirect, from a point near k = (0.42, 1, 0) to a point near k = (0, 1, 0.32)."]}, "run_times": {"this_calculation": ["VASP, mBJ ground state and band-edge search (4 atoms, 75 k-points): 85 s on 16 vCPUs (Intel Xeon)."]}}